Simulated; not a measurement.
{"formula": "KBr7", "space_group": "Cmcm", "property": "orbital make-up of the electronic states", "method": {"name": "r²SCAN+rVV10, with Löwdin's projections of the states", "program": "our DFT code", "known_error": "In our tests on 61 crystals, our DFT code and VASP agreed within 0.05 eV on a centre and 1 point on a share nine times in ten, but another choice of orbitals often changes a share by 10 to 60% of itself, and typically moves a centre by 0.1 eV, or by 0.3 for an early metal's d and 0.7 for a metal's p."}, "notes": ["Our DFT code projects the states on free atoms' orbitals, made orthogonal by Löwdin's method, and our own script averages over energy, so counts and shares are approximate.", "A shell's centre is the mean energy of the middle 80% of its filled states, over all its element's atoms, and its marks are the means around their 10% and 90% points. Its count includes its share of the bonds, so a formally empty shell has one too.", "Energies are from the valence-band top, and states are counted down to −17 eV. A shell may have gaps between its marks, so its centre is a mean and needn't be a level. Weight in a distant band can pull a mark far out, and the centre too.", "The shares of the highest filled and the lowest empty state are means over any states that are degenerate with them. Those within 0.3 eV can differ, since a flatter band nearby can outweigh that state.", "The rest of the states lies in shells that aren't named, such as most elements' outer s, or in no orbital, as between the atoms. Most metals' empty p shells aren't projected on, so their neighbours' counts and shares take in part of that weight.", "These states are calculated without spin–orbit coupling, which would split Br 4p.", "The remaining notes are on the crystal's structure and ground state.", "The gap of a halide in r²SCAN+rVV10 is typically 25 to 35% too narrow, by our tests."], "caution": "The crystal's structure or ground state is in some doubt; see the notes after the results.", "structure": {"cell": {"a": 6.211, "b": 8.39, "c": 21.206}, "sites": [["K", "4c", 0, 0.1807, 0.25], ["Br", "4c", 0, 0.567, 0.25], ["Br", "8f", 0, -0.0614, 0.6004], ["Br", "8f", 0, 0.177, 0.6629], ["Br", "8f", 0, 0.3635, 0.4948]], "relaxed_in": "r²SCAN+rVV10", "starting_structure": "a calculated one from the Open Quantum Materials Database"}, "values": {"filled_shells": {"K 3p": {"electrons_per_atom": 6.0, "centre_eV": -12.69, "lower_mark_eV": -12.8, "upper_mark_eV": -12.6}, "Br 4p": {"electrons_per_atom": 5.1, "centre_eV": -2.29, "lower_mark_eV": -5.0, "upper_mark_eV": -0.6}}, "shares_within_0.3_eV_of_the_valence_band_top_percent": {"Br 4p": 100}, "shares_within_0.3_eV_of_the_conduction_band_bottom_percent": {"Br 4p": 93, "the rest": 7}, "shares_of_the_highest_filled_state_percent": {"Br 4p": 100}, "shares_of_the_lowest_empty_state_percent": {"Br 4p": 92, "the rest": 8}}, "ground_state": {"method": "r²SCAN+rVV10", "program": "our DFT code", "energy_above_hull_meV_per_atom": 57, "magnetic_order": "none"}, "notes_on_the_results": {"notes": ["The highest energy at which K 3p holds most of the states is −12.56 eV, and the next band begins 7.10 eV above that.", "The remaining notes are on the crystal's structure and ground state.", "The crystal's relaxation moved far from the starting structure."]}, "run_times": {"this_property": ["Our DFT code, r²SCAN+rVV10 single point with density of states (16 atoms, 75 k-points, 363-point k-mesh for the density of states): 38 s on 16 vCPUs (Intel Xeon)."]}}